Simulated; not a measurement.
{"formula": "YMnF7", "space_group": "P2_1/c", "property": "band gap and magnetic moments under pressure", "method": {"name": "r²SCAN+U (U = 1.7 eV on Mn), from cells of slightly less and more volume with the shape and atoms relaxed, at 0 K", "program": "dft", "known_error": "In our tests of r²SCAN on nine mostly stiff crystals without moments, the gap's dE/d ln V was on average 1.0 eV from the measured one and its dE/dP 7 meV per GPa, though a soft crystal's error per GPa can be many times that, and those tests say nothing of a magnet's slopes."}, "notes": ["The remaining notes are on the crystal's structure and ground state.", "In our tests on five chlorides and bromides, the gap in r²SCAN with a U was up to 1.5 eV too narrow. We have tested no fluoride, whose gap may be several eV too narrow.", "r²SCAN+U can choose the wrong magnetic order, or give one to a crystal that really has none."], "caution": "The crystal's structure or ground state is in some doubt; see the notes after the results.", "values": {"gap_slope_with_pressure_meV_per_GPa": 42.2, "gap_slope_with_log_volume_eV": -2.54, "least_direct_gap_slope_with_log_volume_eV": -2.48, "log_moment_slope_with_log_volume": 0.07, "hydrostatic_bulk_modulus_GPa": 60.2}, "structure": {"cell": {"a": 8.622, "b": 5.317, "c": 11.582, "beta": 117.95}, "sites": [["Y", "4e", 0.1889, 0.238, 0.2637], ["Mn", "4e", 0.2744, 0.7417, 0.043], ["F", "4e", 0.0351, 0.6061, 0.7261], ["F", "4e", 0.0385, 0.7402, 0.953], ["F", "4e", 0.2603, 0.5551, 0.1693], ["F", "4e", 0.2729, 0.0224, 0.1302], ["F", "4e", 0.2808, 0.0458, 0.4608], ["F", "4e", 0.2924, 0.5695, 0.4207], ["F", "4e", 0.4887, 0.2291, 0.3633]], "relaxed_in": "r²SCAN+U (U = 1.7 eV on Mn)", "starting_structure": "a guess, made by putting other elements into another crystal's structure, and relaxing or resizing it with learned potentials"}, "ground_state": {"method": "r²SCAN+U", "program": "dft", "energy_above_hull_meV_per_atom": 0, "band_gap_eV": 3.59, "magnetic_order": "antiferromagnetic", "kind_of_order_is_decided_in_this_method": false}, "notes_on_the_results": {"notes": ["With 2% less and more volume (steps of 0.02 in ln V), and the shape and atoms relaxed, in the same magnetic order, the pressure changes by +1.25 and −1.16 GPa, which is a bulk modulus of 60.2 GPa. Each 1% of volume changes a by 0.22%, b by 0.55% and c by 0.18%, and the angles too.", "The r²SCAN+U gap changes by +50 meV when squeezed and by −52 meV when stretched, so dE/d ln V is −2.54 eV and dE/dP is 42.2 meV per GPa.", "The least direct gap changes by +49 meV when squeezed and by −51 meV when stretched, so its dE/d ln V is −2.48 eV and its dE/dP is 41.1 meV per GPa.", "The integral of the spin density's size, which is 0.36 μB per atom, changes by −0.14% when squeezed and by +0.14% when stretched, so d ln m/d ln V is 0.07.", "The remaining notes are on the crystal's structure and ground state.", "The magnetic order is undecided, since the lowest states are too close to rank with confidence.", "The gap depends on the order: in r²SCAN+U and on the same k-points, another state, with a net moment of 1.5 μB per formula unit, has a gap that is 0.09 eV narrower."]}, "run_times": {"this_property": ["r²SCAN+U relaxation in a fixed cell, 7 runs (36 atoms, 96 k-points, spin-polarised): from 78 s (3 steps) to 2.9 min (5 steps) on 16 vCPUs (AMD EPYC), summing to 13 min.", "r²SCAN+U single point with band energies, 3 runs (36 atoms, 96 k-points, spin-polarised): from 64 s (bands at 32 k-points) to 85 s (bands at 35 k-points) on 16 vCPUs (AMD EPYC), summing to 3.5 min.", "Together these used 4.4 vCPU-hours."]}}